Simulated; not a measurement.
{"formula": "C7H12O2", "space_group": "P2_1", "property": "spin–orbit splittings at the band edges", "method": {"name": "r²SCAN with spin–orbit coupling", "program": "dft", "known_error": "In our tests on 11 semiconductors with no atom heavier than tellurium, r²SCAN's split-off energies were typically 5% under the measured ones (in Carrier and Wei, arXiv:cond-mat/0403409), while its gaps are usually too narrow, and its spin splittings have had only one test against measurement (Sakano et al., arXiv:1205.3005)."}, "notes": ["The bands, and so the gap, were made self-consistent with spin–orbit coupling, with no atom moved.", "Coordinates of k are in the reciprocal axes of the conventional cell.", "The remaining notes are on the crystal's structure and ground state.", "In a crystal of molecules, the gap in r²SCAN+rVV10 was typically 35 to 45% narrower than by G₀W₀ in our tests."], "values": {"r²SCAN_gap_without_the_coupling_eV": 5.33, "r²SCAN_gap_with_the_coupling_eV": 5.33, "valence_top_at": "zone-boundary point k = (0.5, 0, 0)", "conduction_bottom_at": "near k = (0.25, 0, −0.25)", "valence_spin_splitting_meV": 0, "valence_spin_splitting_coefficient_α_eV_Å": "under 0.05", "conduction_spin_splitting_meV": 1}, "structure": {"cell": {"a": 6.585, "b": 7.347, "c": 7.479, "beta": 110.4}, "sites": [["C", "2a", 0.0175, 0, 0.0352], ["C", "2a", 0.0701, 0.4715, 0.3124], ["C", "2a", 0.0934, 0.1032, 0.6587], ["C", "2a", 0.246, 0.9414, 0.0684], ["C", "2a", 0.2856, 0.4807, 0.4743], ["C", "2a", 0.3279, 0.0673, 0.7832], ["C", "2a", 0.3744, 0.0808, 0.9969], ["H", "2a", 0.0077, 0.3322, 0.2942], ["H", "2a", 0.0443, 0.2417, 0.6799], ["H", "2a", 0.079, 0.0918, 0.5088], ["H", "2a", 0.2453, 0.8099, -0.0006], ["H", "2a", 0.2634, 0.4481, 0.6084], ["H", "2a", 0.3203, 0.9219, 0.2219], ["H", "2a", 0.3525, 0.6182, 0.4855], ["H", "2a", 0.3407, 0.2189, 0.035], ["H", "2a", 0.3732, 0.9304, 0.7518], ["H", "2a", 0.4014, 0.3859, 0.4508], ["H", "2a", 0.434, 0.1612, 0.7439], ["H", "2a", 0.4529, 0.556, 0.9281], ["O", "2a", 0.0469, 0.5378, 0.835], ["O", "2a", 0.1238, 0.5167, 0.1428]], "relaxed_in": "r²SCAN+rVV10", "starting_structure": "a measured one from the Crystallography Open Database"}, "ground_state": {"method": "r²SCAN+rVV10", "program": "dft", "energy_above_hull_meV_per_atom": 109, "magnetic_order": "none"}, "notes_on_the_results": {"notes": ["Without the coupling, neither edge is a threefold level that lies clear of the other bands, so no split-off energy is given.", "Spins at the valence edge: the band's two branches lie within 1 meV of each other. Near the zone-boundary point k = (0.5, 0, 0) they have no splitting that is linear in k, or one with a coefficient under 0.05 eV Å.", "Spins at the conduction edge: the band's two branches lie 1.3 meV apart. The edge is a valley away from the k-points at which time reversal makes them meet, so it has no linear coefficient.", "The remaining notes are on the crystal's structure and ground state.", "Its volume ends 7% smaller than in the measured structure from which it began. The calculation leaves out thermal and zero-point expansion."]}, "run_times": {"this_property": ["r²SCAN single point (42 atoms, 36 k-points): 12 s on 4 vCPUs (AMD EPYC).", "r²SCAN single point (42 atoms, 120 k-points): 13 s on 16 vCPUs (AMD EPYC).", "r²SCAN single point with band energies, 2 runs (42 atoms, 36 k-points): 16 s (bands at 36 k-points) and 19 s (bands at 77 k-points) on 16 vCPUs (AMD EPYC).", "r²SCAN+SOC single point with band energies (42 atoms, 36 k-points, with a search for the band edges over many further k-points): 76 s on 16 vCPUs (AMD EPYC).", "Together these used 34 vCPU-minutes."]}}